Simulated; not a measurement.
{"formula": "V3Sb", "space_group": "Pm-3n", "property": "optical response and colour of a metal", "method": {"name": "r²SCAN", "program": "dft", "known_error": "In our tests on 21 metals, its reflectance near 633 nm missed the measured one by 4 percentage points in the median, but by 19 to 28 in copper, TiN and AuAl₂, and in an earlier test by 38 in VN."}, "notes": ["The spectrum is that of independent particles, without local fields or spin–orbit coupling. The free electrons' damping isn't calculated, but taken as 0.1 eV. The transitions between bands are smeared by 0.1 eV, and their lifetimes, which would smooth peaks and dips, are left out.", "A reflectance is a flat surface's at normal incidence, and the colour is that of its mirror reflection in daylight. They and ε are means over polarisations. The film is free-standing and has that mean ε, and the sunlight is AM1.5G. The sphere is far smaller than the wavelength, and a value for a range is a mean over photon energy.", "The lowest plasmon is taken as the first energy at which ε₁ rises through zero with an ε₂ under 2, or under 5 if that zero is sharp. The strongest peak of energy loss can lie far higher. Over 8 eV ε₁ often grazes zero, so the plasmon can be many eV wide, and another zero could have counted. Its energy hasn't been tested against measurement."], "structure": {"cell": {"a": 4.905}, "sites": [["V", "6c", 0.25, 0, 0.5], ["Sb", "2a", 0, 0, 0]], "relaxed_in": "r²SCAN", "starting_structure": "a measured one from the Crystallography Open Database"}, "values": {"unscreened_plasma_energy_of_free_electrons_eV": 2.01, "lowest_plasmon_eV": 21.14, "interband_onset_eV": null, "reflectance_percent": {"450 nm": 61, "550 nm": 61, "633 nm": 64, "650 nm": 64}, "permittivity_at_633_nm": {"ε1": -4.3, "ε2": 34}, "interband_ε2": {"0.5 eV": 80, "0.75 eV": 46, "1 eV": 39, "1.25 eV": 45, "1.5 eV": 38, "2 eV": 32, "3 eV": 18, "5 eV": 7.0}, "plasmonic_quality_−ε1/ε2_at_633_nm": 0.13, "colour_CIELAB": {"L*": 83, "a*": 1, "b*": 0, "C*": 1}, "sunlight_absorbed_by_an_opaque_piece_percent": 38, "daylight_through_a_10_nm_film_percent": 14, "absorption_of_a_small_sphere_in_water_um2_per_um3": {"400 to 700 nm": 11, "700 to 1350 nm": 3.1}, "mean_interband_ε2_from_800_to_2500_nm": 46}, "ground_state": {"method": "r²SCAN", "program": "dft", "energy_above_hull_meV_per_atom": 0, "magnetic_order": "none"}, "notes_on_the_results": {"notes": ["The mean ε₁ first rises through zero at 0.20 eV, but with an ε₂ of 218 that is too damped to count as a plasmon. The lowest zero that is sharp, or has little loss, is the plasmon at 21.14 eV.", "Up to 8 eV, the mean ε₂ of the transitions between bands has a local peak of 9.8 at 6.3 eV. It is already over 1 at 0.3 eV, the lowest energy that is looked at, so no onset is given. A clear window, in which it stays under 1 just above the plasmon, is looked for only where the plasmon lies under 5 eV.", "The absorption of a small sphere of it in water has no strong, clear peak between 0.5 and 5 eV, but rises to 66 μm² per μm³ by 5 eV. The sphere's plasmon needs ε₁ near −3.5 and a small ε₂."]}, "run_times": {"this_property": ["r²SCAN single point with independent-particle optics (8 atoms, 500 k-points, 67 empty bands): 2.5 min on 4 vCPUs (AMD EPYC)."]}}